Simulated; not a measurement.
{"formula": "RbEu4F10", "space_group": "I4/mmm", "property": "Mössbauer parameters", "of": {"nucleus": "151Eu"}, "method": {"name": "r²SCAN", "program": "dft", "known_error": "In our tests its isomer shifts missed 26 measured ones by 1.3 mm/s on average, of a range of 14."}, "notes": ["The parameters are for atoms at rest. Velocities are for the γ ray of 21.54 keV. The coupling is eQVzz, for the ground level's tabulated quadrupole moment Q of +903 mb (Stone, IAEA, INDC(NDS)-0833, 2021). A site's number counts its element's sites in the structure's order.", "The isomer shift is against EuF₃, from the density at the nucleus by a straight line that is fitted to the measured shifts of 26 sites. It spreads the shifts of Eu(II) about half as widely again as they are measured. For Eu(III) it has held only in oxides and a fluoride. Beside Cl and Br, r²SCAN left that ion partly divalent, and its shift 4 mm/s too low. We haven't compared this nucleus's calculated couplings with measured ones.", "Spin–orbit coupling is left out, which can move the gradients at and beside Eu. In our tests it moved some heavy elements' by next to nothing, and Bi's in Bi₂Se₃ by over half.", "The gradients are those of the magnetic state, whose order, uneven filling of the orbitals or slight distortion can give a site a gradient or an asymmetry that the structure's symmetry forbids.", "In a metal, Eu that is really trivalent or of intermediate valence can come out too nearly divalent, with a shift that is several mm/s too low.", "The remaining notes are on the crystal's structure and ground state.", "r²SCAN puts Eu's filled 4f levels too high, which narrows the gap of a compound of divalent Eu or closes it, and its volume can be 5% too small.", "Without a U, r²SCAN can turn an insulating oxide or halide with moments into a metal.", "r²SCAN can choose the wrong magnetic order in a metal."], "caution": "The crystal's structure or ground state is in some doubt; see the notes after the results.", "values": {"sites": {"Eu1": {"isomer_shift_mm_per_s": -12.5, "quadrupole_coupling_mm_per_s": null}, "Eu2": {"isomer_shift_mm_per_s": -9.8, "quadrupole_coupling_mm_per_s": null}}, "mean_isomer_shift_mm_per_s": -11.1}, "structure": {"cell": {"a": 4.083, "c": 30.264}, "sites": [["Rb", "2a", 0, 0, 0], ["Eu", "4e", 0, 0, 0.201], ["Eu", "4e", 0, 0, 0.3978], ["F", "4d", 0, 0.5, 0.25], ["F", "8g", 0, 0.5, 0.0641], ["F", "8g", 0, 0.5, 0.1564]], "relaxed_in": "r²SCAN", "starting_structure": "a guess, made by putting other elements into another crystal's structure, and relaxing or resizing it with learned potentials"}, "ground_state": {"method": "r²SCAN", "program": "dft", "energy_above_hull_meV_per_atom": 0, "magnetic_order": "ferromagnetic", "kind_of_order_is_decided_in_this_method": false}, "notes_on_the_results": {"notes": ["At Eu1 the calculation gives a quadrupole coupling eQVzz of +2.11 mm/s, from Vzz = +1.68 along c and η = 0, with Vzz in 10²¹ V/m².", "At Eu2 the calculation gives a quadrupole coupling eQVzz of +11.15 mm/s, from Vzz = +8.87 along c and η = 0, with Vzz in 10²¹ V/m².", "No quadrupole coupling is given as a value, since the f shell isn't half full, and this calculation can't be relied on for which of its orbitals are filled.", "No hyperfine field is given, since in our tests at Eu and Gd its contact part was 3 to 8 times the whole measured field.", "The remaining notes are on the crystal's structure and ground state.", "The magnetic order is undecided, since the lowest states are too close to rank with confidence.", "The ground state's Fermi level lies less than 0.1 eV below a gap of about 1.2 eV, with 1 hole between them for every 15 atoms."]}, "run_times": {"this_property": ["r²SCAN single point with electric field gradients, 2 runs (15 atoms, spin-polarised): 80 s (1,024 k-points) and 1.7 min (400 k-points) on 16 vCPUs."]}}